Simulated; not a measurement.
{"formula": "KRh2Se4", "space_group": "P2/m", "property": "electric field gradients and quadrupole couplings", "method": {"name": "r²SCAN+rVV10", "program": "dft", "known_error": "In our tests on 74 crystals, 83 quadrupole couplings of various elements lay typically 10% from the measured ones, and within 25% four times in five, though small ones can be far off."}, "notes": ["The gradients are for atoms at rest. Vzz is the tensor's principal value of largest size. A coupling is the size of eQVzz/h, for the isotope's tabulated quadrupole moment Q (Stone, IAEA, INDC(NDS)-0833, 2021). A site's number counts its element's sites in the structure's order."], "caution": "Some of these results are doubtful; see the notes after them.", "values": {"sites": {"K": {"Vzz_1e21_V_per_m2": -1.91, "asymmetry": 0.53, "Vzz_axis": "along c", "isotope": "39K", "quadrupole_coupling_size_MHz": 2.79, "highest_NQR_line_MHz": 1.46}, "Rh1": {"Vzz_1e21_V_per_m2": -3.55, "asymmetry": 0.16}, "Rh2": {"Vzz_1e21_V_per_m2": -3.62, "asymmetry": 0.59}, "Se1": {"Vzz_1e21_V_per_m2": 13.0, "asymmetry": 0.87}, "Se2": {"Vzz_1e21_V_per_m2": 13.0, "asymmetry": 0.79}}}, "structure": {"cell": {"a": 6.144, "b": 3.751, "c": 7.63, "beta": 90.99}, "sites": [["K", "1a", 0, 0, 0], ["Rh", "1c", 0, 0, 0.5], ["Rh", "1h", 0.5, 0.5, 0.5], ["Se", "2m", 0.3493, 0, 0.6758], ["Se", "2n", 0.1547, 0.5, 0.3284]], "relaxed_in": "r²SCAN+rVV10", "starting_structure": "a calculated one, made by putting other elements into a structure from the Materials Project or the Crystallography Open Database and relaxing it with the learned potential PET-OMat"}, "ground_state": {"method": "r²SCAN+rVV10", "program": "dft", "energy_above_hull_meV_per_atom": 72, "magnetic_order": "none"}, "notes_on_the_results": {"notes": ["At Rh1, Rh2, Se1 and Se2, a coarser mesh of k-points may change the gradient by up to a quarter, or by 0.04 × 10²¹ V/m² where it is small.", "Where the asymmetry is near 1, Vzz's sign and axis say little."]}, "run_times": {"this_property": ["r²SCAN+rVV10 single point with electric field gradients, 2 runs (7 atoms): 30 s (1,008 k-points) and 31 s (2,240 k-points) on 16 vCPUs (Intel Xeon)."]}}